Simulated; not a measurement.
{"formula": "Pd5Ag2Au2", "space_group": "P-1", "property": "band gap", "method": {"name": "HSE06, without phonons or spin–orbit coupling", "program": "dft", "known_error": "In our tests HSE06 closed several narrow gaps, of up to 0.3 eV, and an optical one of 0.75 eV. A zero can also be false where the real crystal has a lower symmetry."}, "structure": {"cell": {"a": 4.892, "b": 4.898, "c": 6.322, "alpha": 82.95, "beta": 75.01, "gamma": 80.06}, "sites": [["Pd", "1a", 0, 0, 0], ["Pd", "2i", 0.1085, 0.2244, 0.557], ["Pd", "2i", 0.2189, 0.4465, 0.1119], ["Ag", "2i", 0.331, 0.668, 0.6683], ["Au", "2i", 0.4409, 0.889, 0.2217]], "relaxed_in": "r²SCAN", "starting_structure": "a calculated one from the Alexandria database"}, "values": {"band_gap_eV": 0.0, "band_gap_with_spin_orbit_eV": null}, "ground_state": {"method": "r²SCAN", "program": "dft", "energy_above_hull_meV_per_atom": 9, "band_gap_eV": 0.0, "band_gap_with_spin_orbit_eV": 0.0, "magnetic_order": "none"}, "notes_on_the_results": {"notes": ["HSE06 with spin–orbit coupling wasn't run, since so plain a metal would have no gap with it either."]}, "run_times": {"this_property": ["HSE06 single point with band energies (9 atoms, 120 k-points, bands at 14 k-points): 47 s on 16 vCPUs (AMD EPYC)."]}}